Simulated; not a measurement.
{"title": "the first reaction of F• near the Si–Ge dimer bond of (*GeF)(*Si)₂SiF, on Si₀.₅Ge₀.₅(100)-(2×1), with one F on each dimer atom, at site 6", "sort": "an etchant's first reaction at a bond", "process": "chemical etching, by neutral molecules or atoms in a vacuum, with no ions, light or solvent", "equation": "the surface + F(g) → F (on the site's own Si55), with the surface's Si47–Si55 parted", "notation": "A star marks an atom that is bound to the rest of the solid, a dot a dangling bond, and (g) one molecule or atom in the gas.", "surface": "Si₀.₅Ge₀.₅(100)-(2×1), with one F on each dimer atom. It was made from the H-ended face, with F in place of each H.", "molecules": ["F, fluorine atom"], "method": {"slab": "The slab was cut from the bulk crystal, with 7 atomic layers and an H-capped back. The lowest 2 layers and their H are held. For this record DFT relaxed all but the 32 held atoms of the slab's 80 (Ge₂₈Si₂₈H₁₆F₈), in a periodic cell of 11.07 by 11.07 Å at 90° (1.22 nm²) that is 25 Å high.", "dft": "Plane-wave PAW DFT, with a cutoff of 570 eV (around which the plane waves fade out), a 2×2 mesh of k-points shifted from Γ by 0.5 and 0.5 of a step, Gaussian smearing of 0.01 eV and a dipole correction. Each gas is one molecule in a box, at the same cutoff. Structures were converged on r²SCAN+rVV10's own forces, to 0.03 eV/Å unless a doubt says otherwise, by our optimiser, in which a learned potential only chooses the next point. Each energy is then a single point with a search for lower electronic states, magnetic ones included. The values in HSE06-D3(BJ), rev-vdW-DF2 and RPBE are such single points on r²SCAN+rVV10's structures, and not those methods' own minima or saddles. RPBE has no dispersion term, so can put a state that dispersion binds, as it does a large adsorbed molecule, far too high.", "search": "Paths were searched with the potential PET-MAD (PET-MAD-S 1.6, learned from r²SCAN without spin), with D3(BJ) added. From 2 choices of reacting atoms it relaxed 110 poses with the bonds half made, tried to climb from 9 of them to saddles, and drove the bonds from 26 other starts, and found 29 paths, repeats included. The choices were of these sorts: at the reacting atom; at its neighbour. 6 of the lowest paths were then tried in DFT. The record gives one that runs downhill from the gas if there is one, and otherwise the lowest, preferring those without side reactions. Each saddle has a negative curvature in DFT, and was followed down on both sides. A lower path, or another reaction altogether, may exist. Any barrier between the gas and the path's start wasn't searched for in DFT. Beside those counts, a second search from 25 new starts, with another learned potential, offered DFT one further path. Paths that begin after some other reaction were refused. That was so for 2 of the first search's tries, so another reaction may come first.", "zero_point_terms": "They are harmonic, from the vibrations of 8 atoms at and around the reacting bonds, with all the others held.", "warnings": "The optimiser's points go through the program's interface for dynamics, which can warn of a trajectory's energy whenever the search jumps to an unrelated structure. A real change of electronic state at a given structure shows against its single point, and is then listed as a doubt."}, "known_errors": ["For five abstractions of H from silanes and germane by H or Br atoms in the gas, whose measured activation energies are 0.03 to 0.22 eV, r²SCAN+rVV10 and HSE06-D3(BJ) gave no barrier, and CCSD(T) on r²SCAN+rVV10's paths was 67% too low, so all missed our mark. The highest step of one atom's removal didn't predict the measured activation energies of eight whole etches of Si and SiO₂, and missed our mark. Three of those, all by halogens or their atoms, had a stage for which no path to a stable product was found, and the other five were off by 0.8 eV on average (about 80%).", "In a random 44 steps with a whole barrier, a harder search from another seed moved that by a mean 0.04 eV (3%), and lowered no highest saddle by over 0.05 eV, but in two it found only a barrier 0.3 or 0.5 eV (5 or 48%) higher. Of eight with a partial or stray path, it lowered one by 1.05 eV (75% of those barriers' mean). Of 11 with no barrier, it gave a saddle in one. ", "Energies are electronic ones, extrapolated to no smearing, with no zero-point, thermal or entropy terms and no spin–orbit coupling. They hold for this slab and coverage, and the slab's size wasn't varied for this case.", "Only this bond was searched, so the etchant may react more easily at another. "], "doubts": ["Semilocal DFT spreads an unpaired electron too widely, which usually lowers a radical's barriers, and can remove them.", "The alloy is one random arrangement, with each layer half Ge and every dimer Si–Ge, whereas Ge gathers at a real face.", "Some of these results are doubtful; see the notes after them."], "reacting_bonds": {"mechanism_searched": "A search for the cleavage of just this bond found no path from the whole etchant and surface. So this one asked only for the radical's binding to either of its atoms, and the equation tells what followed. A further try then did find a path for that cleavage, which has a record of its own.", "how_the_search_began": "at the reacting atom", "bonds_to_form": ["Si55–F81"]}, "outcome": "Two saddles were found on the path. The etchant first binds elsewhere (Ge44–F81), so the path starts from there.", "values": [{"quantity": "barrier, from where the etchant first binds", "definition": "The energy of saddle 2 less that of intermediate 1. It's the path's largest rise from a minimum to a later saddle.", "eV": {"r²SCAN+rVV10": 0.51, "HSE06-D3(BJ)": 0.45, "rev-vdW-DF2": 0.63, "RPBE": 0.64}, "agreement": "The slab's 3 methods with dispersion span 0.18 eV, or 35% of r²SCAN+rVV10's value.", "zero_point_term_to_add_eV": {"r²SCAN+rVV10": -0.02}}, {"quantity": "saddle's energy from the gas", "definition": "The energy of saddle 1 less that of the reactants apart. It's negative where the saddle lies below the gas's level.", "eV": {"r²SCAN+rVV10": -2.79, "HSE06-D3(BJ)": -2.34, "rev-vdW-DF2": -3.26, "RPBE": -2.77}, "agreement": "The slab's 3 methods with dispersion agree on the sign, and span 0.92 eV, or 33% of r²SCAN+rVV10's value. RPBE, without dispersion, has the same sign as r²SCAN+rVV10.", "zero_point_term_to_add_eV": {"r²SCAN+rVV10": 0.02}}, {"quantity": "reverse barrier, for a part of the step", "definition": "The energy of saddle 1 less that of the path's end. It's the largest such rise on the way back from the path's end. Each method takes its own largest such value, among the sound states that it calculated, so in rev-vdW-DF2 and RPBE it's from intermediate 1 to saddle 1.", "eV": {"r²SCAN+rVV10": 0.87, "HSE06-D3(BJ)": 1.04, "rev-vdW-DF2": 0.71, "RPBE": 0.68}, "agreement": "The slab's 3 methods with dispersion span 0.33 eV, or 38% of r²SCAN+rVV10's value.", "zero_point_term_to_add_eV": {"r²SCAN+rVV10": -0.04}}, {"quantity": "reaction energy", "definition": "The energy of the path's end less that of the reactants apart. It's negative where the step releases energy. The product is the minimum in which this path ends, and may not be the lowest.", "eV": {"r²SCAN+rVV10": -3.65, "HSE06-D3(BJ)": -3.38, "rev-vdW-DF2": -3.78, "RPBE": -3.23}, "agreement": "The slab's 3 methods with dispersion agree on the sign, and span 0.40 eV, or 11% of r²SCAN+rVV10's value. RPBE, without dispersion, has the same sign as r²SCAN+rVV10.", "zero_point_term_to_add_eV": {"r²SCAN+rVV10": 0.06}}], "notes": ["HSE06-D3(BJ)'s values are less sure, since the program warned of intermediate 1 (dispersion reference change).", "rev-vdW-DF2's values are less sure, since the program warned of saddle 2 (changed spin).", "RPBE's values are less sure, since the program warned of the path's end (changed spin)."], "states": {"about": "All of these are r²SCAN+rVV10's, unless a key names another method. An atom's number is its place in the cell, and a bonded neighbour is any atom within about 1.3 times the sum of the covalent radii, which at a saddle can be a mere contact. Energies count from the surface before the step, with any arriving gas far away. An imaginary wavenumber is from DFT's curvature along a direction that the optimiser's model gave, so its size is a lower limit. Bader's charges are left out where their basins were doubtful, and on a slab with covalent bonds between like atoms, where their signs can mislead. Löwdin's are on another scale, and are too positive by the electrons that their orbitals miss, as their mean shows. Atoms' moments are Hirshfeld's. A slab's gap and edges are those of the whole thin slab at its k-points, surface states and underside included, so they aren't the material's own. Those points omit Γ, so they can overstate even the slab's gap, and serve only to compare states. The dipole is the whole cell's, and is positive where its positive end is on top.", "in_order": [{"state": "the surface before the step", "is": "a minimum", "bonded_neighbours_Å": {"Si55": "F79 1.59, Si47 2.35, Si48 2.36, Ge54 2.47"}, "loewdin_charges_e": {"Si55": 0.73, "mean of all atoms": 0.04}, "gap_eV": {"r²SCAN+rVV10": 1.4, "HSE06-D3(BJ)": 1.82}, "band_edges_from_the_vacuum_eV": {"r²SCAN+rVV10": {"highest_filled": -7.02, "lowest_empty": -5.61}, "HSE06-D3(BJ)": {"highest_filled": -7.36, "lowest_empty": -5.54}}, "dipole_e_Å": -1.38}, {"state": "the arriving gas", "is": "an atom of F", "bonded_neighbours_Å": {"F81": "none"}, "loewdin_charges_e": {"F81": 0.0, "mean of all atoms": 0.0}, "moments_muB": {"molecule": 1.0, "F81": 1.0}}, {"state": "the path's start", "is": "a minimum", "energy_eV": -2.85, "lengths_Å": {"Si55–F81": 3.46}, "bonded_neighbours_Å": {"Si55": "F79 1.59, Si47 2.35, Si48 2.36, Ge54 2.47", "F81": "Ge44 1.82"}, "loewdin_charges_e": {"Si55": 0.75, "F81": -0.49, "mean of all atoms": 0.04}, "gap_eV": {"r²SCAN+rVV10": 0.0, "HSE06-D3(BJ)": 0.0}, "dipole_e_Å": -1.55, "other_bonds_since_the_reactants": "Ge44–F81 formed"}, {"state": "saddle 1", "is": "a saddle", "energy_eV": -2.79, "lengths_Å": {"Si55–F81": 3.28}, "imaginary_wavenumber_per_cm": 180, "bonded_neighbours_Å": {"Si55": "F79 1.59, Si47 2.35, Si48 2.36, Ge54 2.48", "F81": "Ge44 1.96, Si47 2.26"}, "loewdin_charges_e": {"Si55": 0.74, "F81": -0.49, "mean of all atoms": 0.04}, "gap_eV": {"r²SCAN+rVV10": 0.0, "HSE06-D3(BJ)": 0.0}, "dipole_e_Å": -1.52, "other_bonds_since_the_reactants": "Ge44–F81 and Si47–F81 formed"}, {"state": "intermediate 1", "is": "a minimum", "energy_eV": -3.61, "lengths_Å": {"Si55–F81": 3.09}, "bonded_neighbours_Å": {"Si55": "F79 1.60, Si48 2.36, Si47 2.37, Ge54 2.46", "F81": "Si47 1.64"}, "loewdin_charges_e": {"Si55": 0.69, "F81": -0.47, "mean of all atoms": 0.04}, "gap_eV": {"r²SCAN+rVV10": 0.0, "HSE06-D3(BJ)": 0.0}, "dipole_e_Å": -1.53, "other_bonds_since_the_reactants": "Si47–F81 formed"}, {"state": "saddle 2", "is": "a saddle", "energy_eV": -3.1, "lengths_Å": {"Si55–F81": 2.03}, "imaginary_wavenumber_per_cm": 157, "bonded_neighbours_Å": {"Si55": "F79 1.59, F81 2.03, Si48 2.35, Si47 2.51, Ge54 2.48", "F81": "Si47 1.80, Si55 2.03"}, "loewdin_charges_e": {"Si55": 0.89, "F81": -0.44, "mean of all atoms": 0.04}, "moments_muB": {"cell": 1.0, "Si55": 0.18, "Si47": 0.16, "F81": 0.11}, "gap_eV": {"r²SCAN+rVV10": 0.46, "HSE06-D3(BJ)": 0.82}, "dipole_e_Å": -1.41, "other_bonds_since_the_reactants": "Si47–F81 formed"}, {"state": "the path's end", "is": "a minimum", "energy_eV": -3.65, "lengths_Å": {"Si55–F81": 1.59}, "bonded_neighbours_Å": {"Si55": "F81 1.59, F79 1.60, Si48 2.39, Ge54 2.45", "F81": "Si55 1.59"}, "loewdin_charges_e": {"Si55": 1.2, "F81": -0.44, "mean of all atoms": 0.04}, "moments_muB": {"cell": 1.0, "Si47": 0.45}, "gap_eV": {"r²SCAN+rVV10": 0.59, "HSE06-D3(BJ)": 0.89}, "dipole_e_Å": -1.4, "other_bonds_since_the_reactants": "Si47–Si55 parted"}]}, "structures": {"about": "Positions in Å of the reacting groups and the atoms that hold them, with the vacuum along +z. The minima and saddles are r²SCAN+rVV10's. The slab is periodic in its plane, so two bonded atoms may be printed a cell apart.", "the path's start": "Ge44 -3.96 12.22 14.47; Si47 -1.33 9.67 13.94; Si48 1.41 12.37 13.82; Ge54 2.24 8.90 15.07; Si55 0.47 10.63 15.10; F79 0.16 11.05 16.60; F81 -2.90 11.26 15.59", "saddle 1": "Ge44 -3.98 12.23 14.33; Si47 -1.44 9.78 14.09; Si48 1.43 12.37 13.82; Ge54 2.23 8.91 15.09; Si55 0.48 10.65 15.13; F79 0.23 11.11 16.63; F81 -2.77 11.09 15.36", "saddle 2": "Ge44 -4.22 12.46 13.93; Si47 -1.36 9.72 14.03; Si48 1.44 12.36 13.82; Ge54 2.33 8.82 15.09; Si55 0.65 10.64 15.21; F79 0.71 11.02 16.75; F81 -1.35 10.97 15.33", "the path's end": "Ge44 -4.23 12.47 13.96; Si47 -1.32 9.62 13.83; Si48 1.42 12.35 13.90; Ge54 2.32 8.76 15.12; Si55 1.02 10.77 15.65; F79 2.00 11.27 16.81; F81 -0.38 10.71 16.39"}, "notes_on_the_results": {"doubts": ["By the path's end, Si47–Si55 parted too. The search didn't ask for that, and the energies include it.", "Another proposed path, which might be lower, came to nothing in DFT. The etchant had already reacted where the path began.", "One of the potential's lowest adsorbed complexes reacted as DFT relaxed it, by this step or another, so there may be a way with no barrier.", "In the path's start, saddle 1 and intermediate 1 the total moment doesn't fit the number of electrons, since levels are partly filled over the k-points. That is no true spin state of one reacting site.", "At saddle 1 none of the step's own bonds is clearly forming or breaking: each is either well beyond a bond's length or little changed by the unstable mode, in which F81 moves most. So it's either a very loose saddle or that of another motion on the way, such as a group's turning. Values that rest on it are this path's, and a better path may lie lower.", "The program warned of the electronic state or energy of the path's end (changed spin)."]}, "run_times": ["r²SCAN+rVV10 relaxation, with the learned potential PET-MAD choosing the steps, 7 runs (80 to 81 atoms): 42 to 4,420 s each on 16 vCPUs (AMD EPYC, Intel Xeon).", "r²SCAN+rVV10 single point, with a search for lower electronic states, 14 runs (80 to 81 atoms): 64 to 1,928 s each on 16 vCPUs (AMD EPYC, AMD EPYC 9755, Intel Xeon, Intel Xeon 6975P-C).", "search for the step's paths with the learned potential PET-MAD and D3(BJ), 2 runs (81 atoms): 869 to 2,020 s each on 16 vCPUs (Intel Xeon).", "starts for a second search with the learned potential PET-MAD and D3(BJ), 2 runs (81 atoms): 97 to 142 s each on 8 vCPUs (AMD EPYC).", "searches for saddles and their ends with a learned potential, and not DFT, 2 runs (81 atoms): 9 to 59 s each on one shared H100.", "single points on a second search's paths with the learned potential PET-MAD and D3(BJ), 2 runs (81 atoms): 32 to 47 s each on 4 vCPUs (AMD EPYC, Intel Xeon).", "r²SCAN+rVV10 relaxation of a molecule in the DFT code, with the learned potential PET-MAD choosing the steps (1 atoms): 19 s on 8 vCPUs (AMD EPYC).", "r²SCAN+rVV10 single point of a molecule in the DFT code, with a search for lower electronic states (1 atoms): 22 s on 8 vCPUs (AMD EPYC).", "r²SCAN+rVV10 search for saddles and their ends in the DFT code, with the learned potential PET-MAD choosing the steps, 2 runs (81 atoms): 5,389 to 5,884 s each on 16 vCPUs (AMD EPYC).", "search for the lowest product with the learned potential PET-MAD and D3(BJ) (81 atoms): 129 s on 16 vCPUs (AMD EPYC).", "rev-vdW-DF2 single point of a molecule in the DFT code, with a search for lower electronic states (1 atoms): 17 s on 8 vCPUs (AMD EPYC).", "RPBE single point of a molecule in the DFT code, with a search for lower electronic states (1 atoms): 8 s on 8 vCPUs (AMD EPYC).", "HSE06-D3(BJ) single point of a molecule in the DFT code, with a search for lower electronic states (1 atoms): 10 s on 8 vCPUs (AMD EPYC).", "rev-vdW-DF2 single point, with a search for lower electronic states, 3 runs (80 to 81 atoms): 61 to 253 s each on 16 vCPUs (AMD EPYC, AMD EPYC 9755, Intel Xeon).", "RPBE single point, with a search for lower electronic states, 3 runs (80 to 81 atoms): 67 to 140 s each on 16 vCPUs (AMD EPYC, Intel Xeon 6975P-C).", "HSE06-D3(BJ) single point, with a search for lower electronic states (80 atoms): 24 s on one H200.", "HSE06-D3(BJ) single point, with a search for lower electronic states, 2 runs (81 atoms): 25 to 33 s each on one H100.", "r²SCAN+rVV10 force constants by finite differences in the DFT code, 9 runs (80 to 81 atoms): 908 to 3,308 s each on 16 vCPUs (AMD EPYC 9755, Intel Xeon 6975P-C).", "r²SCAN+rVV10 force constants by finite differences in the DFT code (1 atoms): 24 s on 8 vCPUs (AMD EPYC).", "rev-vdW-DF2 single points on 5 structures in the DFT code, with a search for lower electronic states (81 atoms): 1,310 s on 16 vCPUs (AMD EPYC).", "RPBE single points on 5 structures in the DFT code, with a search for lower electronic states (81 atoms): 850 s on 16 vCPUs (Intel Xeon 6975P-C).", "HSE06-D3(BJ) single points on 5 structures in the DFT code, with a search for lower electronic states (81 atoms): 118 s on one H100.", "search for open lines to the bond with the learned potential PET-MAD and D3(BJ) (81 atoms): 613 s on 16 vCPUs (AMD EPYC).", "r²SCAN+rVV10 search for a direct attack in the DFT code, with the learned potential PET-MAD choosing the steps, 5 runs (81 atoms): 3,009 to 7,137 s each on 16 vCPUs (AMD EPYC, Intel Xeon).", "first guesses at the step's saddles with the learned potential PET-MAD and D3(BJ) (81 atoms): 191 s on 16 vCPUs (Intel Xeon).", "relaxations with a learned potential, and not DFT (81 atoms): 29 s on one shared H100.", "checks of the proposed structures with the learned potential PET-MAD and D3(BJ) (81 atoms): 41 s on 8 vCPUs (AMD EPYC).", "search for an intact product with the learned potential PET-MAD and D3(BJ) (81 atoms): 159 s on 16 vCPUs (Intel Xeon).", "single points of a molecule or a capped cluster in HSE06-D3(BJ), ωB97M-V, r²SCAN+rVV10, in a triple-zeta basis, in the DFT code, 3 runs (1 to 24 atoms): 3 to 230 s each on 8 vCPUs (AMD EPYC, Intel Xeon)."]}